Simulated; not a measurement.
{"formula": "Cd4BeS5", "space_group": "I-4", "property": "point defect", "of": {"defect": "Cd vacancy"}, "method": {"name": "r²SCAN supercell at one k-point, searched from several starting structures in PBEsol, corrected for its size, and set against HSE06's band edges", "program": "VASP 6.6.1, with our DFT code for the band edges and the permittivity, and pydefect 0.10.1 for the correction", "known_error": "This sort of defect wasn't checked systematically, but donors' levels deeper than 0.1 eV were 0.4 eV from measured ones on average, and anion vacancies' 0.6 eV, and localised holes were up to 0.8 eV too deep; formation energies were 0.5 eV off for Schottky and Frenkel pairs, nearly all in halides, and a like calculation of neutral oxygen vacancies was 0.8 eV off."}, "notes": ["The remaining notes are on the crystal's structure and ground state.", "The gap in r²SCAN is typically 20 to 30% too narrow, by our tests."], "caution": "Some of these results are doubtful; see the notes after them.", "structure": {"cell": {"a": 8.922, "c": 5.691}, "sites": [["Cd", "8g", 0.1045, 0.2902, 0.4999], ["Be", "2a", 0, 0, 0], ["S", "2c", 0, 0.5, 0.25], ["S", "8g", 0.0837, 0.8217, 0.786]], "relaxed_in": "r²SCAN", "starting_structure": "a calculated one, made by putting other elements into a structure from the Materials Project or the Crystallography Open Database and relaxing it with the learned potential PET-OMat"}, "values": {"host_band_gap_eV": 2.6, "stable_charges": [4, 2, 0, -1, -2], "further_charges_may_be_stable": true, "transition_levels": [{"charges": "+4/+2", "above_valence_band_eV": 0.05, "below_conduction_band_eV": 2.55}, {"charges": "+2/0", "above_valence_band_eV": 0.74, "below_conduction_band_eV": 1.86}, {"charges": "0/-1", "above_valence_band_eV": null, "below_conduction_band_eV": null}, {"charges": "-1/-2", "above_valence_band_eV": 1.26, "below_conduction_band_eV": 1.33, "kind": "hole localised at the defect"}], "formation_energy_with_fermi_level_at_valence_band_top_eV": {"+4": 0.76, "+3": 0.86, "+2": 0.86, "0": 2.33, "-1": 3.29, "-2": 4.56}, "formation_energy_with_fermi_level_in_mid_gap_eV": 1.96, "growth_for_these_energies": {"favours_the_defect": "most", "chemical_potentials_from_elements_at_0_K_eV": {"Cd": -1.62}, "in_equilibrium_with": ["the phases into which the crystal would decompose, in its place", "elemental S", "solid CdS from the Materials Project"]}, "opposite_growth": {"chemical_potentials_from_elements_at_0_K_eV": {"Cd": 0.0}, "in_equilibrium_with": ["the phases into which the crystal would decompose, in its place", "elemental Cd"], "adds_to_formation_energy_eV": 1.62}, "unpaired_electrons": {"+4": 0, "+2": 0, "0": 0, "-1": 1, "-2": 0}, "capture_of_a_carrier": {"charge_before": -1, "captures": "electron", "zero_phonon_line_eV": 1.33, "relaxation_energy_eV": 0.52, "mean_phonon_energy_meV": 19, "huang_rhys_factor": 27.2, "classical_barrier_to_nonradiative_capture_eV": 0.32, "emission_peak_if_radiative_eV": 0.81, "emission_width_at_300_K_eV": 0.39}}, "ground_state": {"method": "r²SCAN", "program": "our DFT code", "energy_above_hull_meV_per_atom": 25, "magnetic_order": "none"}, "notes_on_the_results": {"notes": ["Charges from +4 to −2 were calculated, in a supercell of 50 atoms whose images lie 10.6 Å apart. There, at one mean-value k-point, away from Γ, VASP relaxed 44 defect structures with PBEsol, and then, with r²SCAN, the best at each charge that the defect held. A relaxation stops, often at its first step in the second functional, once it is predicted to gain under 4 meV more in the first or 8 meV in the second, and that gain is counted. One that runs out of steps may have up to 50 meV left. The size correction (after Kumagai and Oba) uses a static permittivity of 9.1.", "Aligned by the mean electrostatic potential, HSE06's valence-band top lies 0.39 eV below r²SCAN's, and its conduction-band bottom 0.17 eV above r²SCAN's, whose gap is 2.04 eV with the supercell's settings. Unless it is said below, a deep level stays put while those edges move, so its depth changes by that edge's shift.", "The level (+4/+2) takes more than one electron at once, but there the charge +3 lies 0.06 eV higher, so near that a negative U isn't shown. The level (+2/0) takes more than one electron at once, and there the charge +1 lies at most 0.74 eV higher (which is what a free hole adds to the charge of 0), so the size of any negative U isn't known. The level (0/−1) isn't settled, since if the localised hole comes out too deep, it comes out too near the valence band. The crossing (0/−2) doesn't depend on that, and lies 1.11 eV above the valence-band top. At the level (−1/−2) the hole is localised on a single S (one with 3 Cd neighbours). Its energy is taken from the orbital that it empties, in the distorted cell with that orbital filled, since r²SCAN would spread it out, and moves with the valence-band top from r²SCAN to HSE06.", "At a charge of −2, its 4 nearest S (at first 2.54 Å away) move about 0.15 Å inwards. At a charge of 0, one S atom nearby moves 1.3 Å towards the site, and then has 1 S at 2.11 Å. At a charge of +2, one S atom nearby moves 3.1 Å, into the empty site, and then has 2 S at 2.12 Å. At a charge of +4, one S atom nearby moves 2.3 Å, into the empty site, and then has 2 S at 1.98 to 2.11 Å, while one other S atom moves 1.9 Å towards the site, and 4 atoms have between them formed 3 S–S bonds of 1.98 to 2.12 Å. At a charge of −1 the defect has the localised hole. 67% of its orbital is on one S, with 7% on another S nearby. The first S's 3 bonds to Cd, of 2.48 Å, lengthen by 0.08 Å. The S moves 0.40 Å relative to those neighbours.", "These energies put the crystal 25 meV per atom above its competing phases of other formulas, which is within the functional's error, so it is taken as level with them, which narrows the chemical potentials' range or fixes them.", "At a charge of −1 the defect can capture an electron from the conduction-band bottom, which frees 1.33 eV. The atoms then move, by 5.2 amu^½ Å in mass-weighted distance, and give 0.52 eV to phonons, so the emission peaks at 0.81 eV. Of that relaxation, 0.14 eV is the correction for the cell's size, mostly for the ions' polarisation beyond it. The motion and its forces are only those within the cell. By the forces that set off that motion, the phonons' mean energy is 19 meV, and so the Huang–Rhys factor is 27. That makes the band 0.23 eV wide at half its height in the cold, and 0.39 eV at 300 K. The two states' parabolas cross 0.32 eV up, which is the classical barrier to capture without light. Any error in HSE06's gap passes into these energies. Stiff modes rule the phonons' mean energy, so the Huang–Rhys factor is a lower bound. In our tests in GaN, this method's emission peaks were 0.15 to 0.9 eV too low.", "At a charge of 0 or above, the vacancy's holes can bond the anions around it in many ways. So further starting structures brought those anions together, or moved one towards the empty site. The most promising new structures, if any, were also relaxed in r²SCAN, and count where it finds them clearly lower. A still lower one isn't ruled out. That near the valence-band top, and at so high a charge, (+4/+2) may not lie in the gap at all, given the error of the correction for the cell's size.", "These numbers aren't settled, and are only for information. Counted from the valence-band top, the runs put the level (0/−1) at 0.96 eV.", "With the Fermi level less than 0.32 eV below the conduction-band bottom its energy is below zero, so it would form until it had pushed the Fermi level back.", "The size correction reaches 2.3 eV, so the energy at a charge of +4 is less sure. The level (+4/+2) lies inside r²SCAN's own valence band, and would leave the gap if it moved with that edge to HSE06's. The charge −1 is stable by only 0.15 eV, which is within this method's error, so it may not be stable at all. Only the nearest neighbours are listed, so longer bonds may be left out. HSE06 often makes so wide a gap too narrow, by a few tenths of an eV or, in the widest, by over 2 eV, so levels may lie further from one edge or both than is given, and one just inside the true gap may be missed. The edges' error also passes into the formation energies of charged states, and of those with a shallow or localised carrier."]}, "run_times": {"this_property": ["Our DFT code, r²SCAN single point (10 atoms, 45 k-points): 7 s on 4 vCPUs (Intel Xeon 6975P-C).", "Our DFT code, HSE06 single point (10 atoms, 45 k-points): 35 s on 16 vCPUs (AMD EPYC).", "Our DFT code, r²SCAN single point with band energies (10 atoms, 5×5×5 k-mesh, bands at 4 k-points): 13 s on 4 vCPUs (AMD EPYC).", "Our DFT code, r²SCAN DFPT Γ-point phonons, permittivity and Born charges with their ground state (10 atoms, 81 k-points, further k-points of its own for the field's response): 49 s on 16 vCPUs (AMD EPYC).", "pydefect, finite-size charge corrections, 42 runs: 2 to 4 s each on 4 vCPUs, summing to 95 s.", "Its runs, timed or not, include those on the perfect crystal, and any on an element, but not those behind its hull of competing phases."]}}